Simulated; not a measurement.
{"formula": "AgBiSe2", "space_group": "R-3m", "property": "point defect", "of": {"defect": "Se vacancy"}, "method": {"name": "r²SCAN supercell at one k-point, searched from several starting structures in PBEsol, corrected for its size, and set against HSE06's band edges", "program": "VASP 6.6.1, with our DFT code for the band edges and the permittivity, and pydefect 0.10.1 for the correction", "known_error": "Seven anion vacancies' levels were 0.6 eV from measured ones on average; formation energies were 0.5 eV off for Schottky and Frenkel pairs, nearly all in halides, and a like calculation of neutral oxygen vacancies was 0.8 eV off."}, "notes": ["Charges from +2 to 0 were calculated, in a supercell of 48 atoms whose images lie 10.9 Å apart. There, at one mean-value k-point, away from Γ, VASP relaxed eight defect structures with PBEsol, and then, with r²SCAN, the best at each charge that the defect held. A relaxation stops, often at its first step in the second functional, once it is predicted to gain under 4 meV more in the first or 8 meV in the second, and that gain is counted. One that runs out of steps may have up to 50 meV left. The size correction (after Kumagai and Oba) uses a static permittivity of 41 to 105 by axis.", "Only the nearest neighbours are listed, so longer bonds may be left out.", "The remaining notes are on the crystal's structure and ground state.", "A measured crystal that otherwise matches it is reported with a distortion to a lower symmetry, which the calculated one lacks.", "r²SCAN puts Cu's and Ag's filled d levels too high, so such a compound's gap is typically 0.6 to 1.1 eV too narrow, and can close.", "With spin–orbit coupling a gap in r²SCAN is usually too narrow, so it needn't be nearer the real one than the gap without."], "caution": "Some of these results are doubtful; see the notes after them.", "values": {"stable_charges": null, "transition_levels": null, "formation_energy_with_fermi_level_at_valence_band_top_eV": null, "formation_energy_with_fermi_level_in_mid_gap_eV": null}, "structure": {"cell": {"a": 4.172, "c": 19.783}, "sites": [["Ag", "3a", 0, 0, 0], ["Bi", "3b", 0, 0, 0.5], ["Se", "6c", 0, 0, 0.2538]], "relaxed_in": "r²SCAN", "starting_structure": "a calculated one from the Materials Project"}, "ground_state": {"method": "r²SCAN", "program": "our DFT code", "energy_above_hull_meV_per_atom": 0, "magnetic_order": "none"}, "notes_on_the_results": {"notes": ["The band edges are HSE06's, by our DFT code, 0.7 eV apart. Aligned by the mean electrostatic potential, HSE06's valence-band top lies 0.24 eV below r²SCAN's, and its conduction-band bottom level with r²SCAN's, whose gap is 0.48 eV with the supercell's settings. These values leave out spin–orbit coupling, which narrows the ground state's gap by 0.27 eV. Unless it is said below, a deep level stays put while those edges move, so its depth changes by that edge's shift.", "The defect's levels aren't settled, since the perfect crystal itself gains by the distortion that the defect sets off.", "What follows is what came out all the same, and none of it is settled. Started from the distortion around one of the defect's states, the perfect supercell falls by 0.13 eV in PBEsol, and each state's energy may hold a gain of that kind. As the Fermi level rises through the gap, the defect's charge goes from +2 to 0. (+2/0) lies 0.36 eV above the valence-band top and 0.36 eV below the conduction-band bottom. It takes more than one electron at once (negative U), and there the charge +1 lies 0.30 eV higher.", "At a charge of +2, its 3 nearest Ag (at first 2.88 Å away) move about 0.1 Å outwards, and its 3 nearest Bi (at first 2.96 Å away) move by under 0.05 Å on average. At a charge of 0, one Ag atom nearby moves 1.1 Å towards the site, and then has 2 Ag at 2.77 to 3.01 Å, 4 Se at 2.78 to 3.29 Å and 2 Bi at 2.99 to 3.14 Å, while one other Ag atom moves 0.9 Å towards the site.", "Formation energy, not settled: 1.06 eV with the Fermi level in mid-gap (0.34 eV at the valence-band top and 1.06 eV at the conduction-band bottom), under the conditions of growth that favour the defect most, with a chemical potential, counted from the element at 0 K, of −0.42 eV for Se, in equilibrium with elemental Ag and solid AgBi₃Se₅ (structure by analogy). Under the conditions that favour it least, it costs 0.39 eV more.", "No run was made at a negative charge, since the search stops where PBEsol shows no level of the defect's own for more electrons, so such a state isn't ruled out. Not every starting structure settled in the search for a distortion that traps an electron at a charge of +2, so a lower state at a charge of +1 may have been missed.", "The remaining notes are on the crystal's structure and ground state.", "Learned potentials relaxed some other structures of this formula and put them higher, and DFT didn't calculate them, so one may still be lower."]}, "run_times": {"this_property": ["Our DFT code, HSE06 single point with band energies (4 atoms, 196 k-points, bands at 7 k-points): 74 s on 16 vCPUs (AMD EPYC).", "Our DFT code, HSE06 single point (4 atoms, 196 k-points): 22 s on 16 vCPUs (AMD EPYC).", "Our DFT code, r²SCAN single point with band energies (4 atoms, 196 k-points, bands at 4 k-points): 7 s on 4 vCPUs (AMD EPYC).", "Our DFT code, r²SCAN DFPT Γ-point phonons, permittivity and Born charges with their ground state (4 atoms, 256 k-points, 1,372-point k-mesh for the density and further k-points of its own for the field's response): 45 s on 16 vCPUs (AMD EPYC).", "pydefect, finite-size charge corrections, 7 runs: 2 to 3 s each on 4 vCPUs, summing to 15 s.", "Its runs, timed or not, include those on the perfect crystal, and any on an element, but not those behind its hull of competing phases."]}}